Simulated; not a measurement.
{"formula": "Hf3Fe4Al", "space_group": "P4/mmm", "property": "magnetic moments under pressure", "method": {"name": "r²SCAN, from cells of slightly less and more volume with the shape and atoms relaxed, at 0 K", "program": "dft", "known_error": "In our tests of r²SCAN on three strongly magnetic metals, the net moment's fall with pressure was within 12% of the measured one in two of them, but three times too small in YFe₂, and in 29 crystals whose d ln m/d ln V was 1 or more, another meta-GGA found no magnetic order in half, and typically differed by a factor of two in the rest."}, "notes": ["The values leave out spin–orbit coupling.", "The remaining notes are on the crystal's structure and ground state.", "r²SCAN puts the magnetic metals Cr, Fe and Co too low in energy beside many of their compounds, so one that has been made can seem unstable, most of all where that element is among its competing phases.", "r²SCAN can give a metal moments that are too large, or that the real one lacks, and can choose the wrong order."], "structure": {"cell": {"a": 3.167, "c": 11.936}, "sites": [["Hf", "1a", 0, 0, 0], ["Hf", "2g", 0, 0, 0.2592], ["Fe", "2h", 0.5, 0.5, 0.1312], ["Fe", "2h", 0.5, 0.5, 0.3994], ["Al", "1b", 0, 0, 0.5]], "relaxed_in": "r²SCAN", "starting_structure": "a calculated one from the Alexandria database"}, "values": {"log_moment_slope_with_log_volume": 1.8, "hydrostatic_bulk_modulus_GPa": 151}, "ground_state": {"method": "r²SCAN", "program": "dft", "energy_above_hull_meV_per_atom": 168, "magnetic_order": "antiferromagnetic"}, "notes_on_the_results": {"notes": ["With 2% less and more volume (steps of 0.02 in ln V), and the shape and atoms relaxed, in the same magnetic order, the pressure changes by +3.16 and −2.89 GPa, which is a bulk modulus of 151 GPa. Each 1% of volume changes a by 0.34% and c by 0.32%.", "The integral of the spin density's size, which is 0.97 μB per atom, changes by −3.52% when squeezed and by +3.67% when stretched, so d ln m/d ln V is 1.80."]}, "run_times": {"this_property": ["r²SCAN relaxation in a fixed cell, 5 runs (16 atoms, 484 k-points, spin-polarised): from 69 s to 2.2 min (both of those: 3 steps) on 16 vCPUs (Intel Xeon), summing to 8.3 min."]}}